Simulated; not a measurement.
{"film": "amorphous In–Ti oxide (In:Ti = 5:1)", "defect": "one added H", "series": "Added H atoms in amorphous In–Ti oxide (In:Ti = 5:1), from site to site", "method": "Plane-wave PAW DFT in our DFT code, at the one k-point (¼, ¼, ¼) and at the film's own fixed lattice. r²SCAN found the structures, with the middle of a smooth cutoff at 330 eV in the searches and then at 540 eV. HSE06, DD-PBE0 and HISS are single points at those structures, at 510 eV. DD-PBE0 has 1/ε∞ = 0.24 of exact exchange, by the film's calculated ε∞, and HISS is a double range-separated hybrid. An even number of electrons was relaxed without spin, and then tested for a lower magnetic state in r²SCAN, but in the hybrids' single points only at saddles with a narrow gap, and where Ti has about a fifth or more of r²SCAN's highest filled level. \"HSE06, relaxed\" is no single point, but has each structure converged again in HSE06. At each charge DFT relaxed starting structures about the site, and for a full shell that stayed there a learned potential proposed more. The lowest form at the site was taken, which needn't be the lowest in the cell. Where hops were searched, it then settled, step by step, into any lower minimum that it reaches with its electrons kept, either over less than 0.2 eV or, if that minimum is no hop away, by a way no higher than its lowest hop. Values are for the settled form unless they say otherwise. No search was made for single electrons on one or two Ti ions, which r²SCAN may not hold. H was searched throughout one sphere, of radius 3.5 Å about an O, so its forms lie at different places. At +1 it's a hydroxyl. At −1 it was searched as H⁻ on metal, and separately as a hydroxyl beside two electrons that metals trap within 4.2 Å of the H, and a level takes the lower of those in each method unless it says otherwise. That second search mostly began by drawing two metals together as the O between them made way, or by making room for a lone pair on any Sn, Sb or Ge. It had no learned potential, hops or settling, so how fast its form arises is unknown, and charge 0 wasn't started from it. A formation energy has the Fermi level at the conduction edge, counts O from ½O₂ and H from ½H₂ at rest, and has Kumagai and Oba's correction for a charge's images. A level (q/q′) is the Fermi level at which those charges tie. Levels are counted from the same method's conduction edge in the perfect cell, with its atoms at rest, so a negative one is in the gap and a positive one in the band. That edge is at Γ, from a 2×2×2 mesh. Electrons that spread over more than a quarter of the atoms are the band's, and give no value. Atoms' shares and charges, lengths and harmonic wavenumbers are r²SCAN's. A free energy adds the ideal gas and three modes for each atom that comes or goes, and no other change in the film's vibrations or edges. To see whether the glass itself had relaxed, each full shell's form was undone, with any missing O put back in the best of up to 25 holes. A form one hop away wasn't, and may include such a gain. It's the end of one of the lowest few hops, and others may end lower. A metal counts as bonded to O and to H within 2.65 and 2.45 Å for In and 2.55 and 2.3 Å for Ti. A bond to O is broken or made if it passes that by 0.15 Å on both sides. Coordinates are in Å from the O, the vacant site, the H or the middle of two H.", "film's_making": "The film is modelled by 6 cubic and periodic cells of 155 atoms, with no surface and no hydrogen of their own. They're fully oxidised (In at +3, Ti at +4), so no cation dopes them, and they have no carriers. A learned potential cooled each from a melt, at 30 K/ps from 1,900 to 700 K, at no pressure. Its cations began mixed at random, and cells so small can't show whether they would separate. 1 more of this film's cells was dropped for beginning to crystallise. r²SCAN relaxed the cells to zero pressure, though a cube keeps a shear stress, mostly of 1 to 2 GPa, and aged them: it put a vacancy (neutral, and +2) or a proton at each O, or a hydride beside each metal atom, relaxed, undid that and relaxed again, and kept forms that were over 0.04 eV lower with no O–O or metal–metal bond. A wider search can still find lower ones. A sputtered or ALD film isn't made so, and its structure may differ.", "known_errors": "A random sample of defects was repeated, across some tens of amorphous oxides of In or Sn with various other cations. At the same structures, 34 r²SCAN levels differed in VASP by 0.03 eV, and 70 formation energies by 0.05 (root mean squares; 2 and 4% of the gap). From each method's conduction edge, 136 levels lay on average 0.53 eV higher in r²SCAN than in the RPA with G₀W₀'s edge, and 0.38 higher in HSE06 (20 and 14% of G₀W₀'s gap). DD-PBE0's and HISS's differed from the RPA's by 2 and 4% of it (root mean squares), though their gaps are 19 and 23% wider. None of those was a one-electron level, or that of a hydroxyl's own search. At 16 sites in ten oxides with other cations than In, Ga and Zn, about 50% more starts were added to r²SCAN's search for a hydroxyl at −1. Fourteen kept their energy within 0.05 eV. One came out 0.09 eV higher, and one 0.74 lower, which lowers its level by about a third of r²SCAN's gap. The following tests are of the same methods in amorphous In–Ga–Zn oxides. At 34 sites r²SCAN's search was repeated with twice the effort and another seed. Of their 60 forms, 49 kept their energy within 0.05 eV. Seven came out lower, by up to 0.4 eV (about 30% of r²SCAN's gap), and four higher, by up to 0.75. Forms in five compositions were relaxed again in cells eight times as large, in r²SCAN at the lower cutoff and with no new search. Some bare vacancies then gave their electrons to the band, and fell by 0.4 to 1.5 eV (30% of r²SCAN's gap or more), so the small cell can hold forms that a film wouldn't. They were all three neutral ones whose filled level lay within 0.3 eV of the conduction edge, three of 13 from there to 0.7, and seven of nine at +1 within 0.6, but none of 13 deeper forms. With electrons kept at the defect, 39 levels moved by 0.05 eV (root mean square; 4% of that gap), and 81 formation energies by 0.06, but 20 others, in which more than five atoms move over 0.5 Å, by 0.18 (15%). Those tests were made before the hydroxyl was searched at −1. With about twice the starts its energy stayed within 0.05 eV at 17 of 24 sites, fell at six, by up to 0.3 eV (about 25% of r²SCAN's gap), and rose at one, by 0.4. A site then also starts from the whole cell's other minima, which lowered about one in eight, by a median of 0.3 eV and up to 1.2. Others may be missed by as much. In cells eight times as large, 20 forms with two electrons trapped beside one H were relaxed again too. Five of the nine whose filled level lay over r²SCAN's conduction edge or within 0.3 eV of it gave them to the band, but none of 11 deeper ones. With their electrons kept, their levels moved by 0.05 eV (root mean square; 3% of r²SCAN's gap). With the hydroxyl, 13 r²SCAN levels differed in VASP by 0.02 eV (2% of the gap), and 11 lay on average 0.57 eV over the RPA's, HSE06's 0.36 over, DD-PBE0's 0.04 under and HISS's 0.06 over (19, 12, 1 and 2% of G₀W₀'s gap). The correction for images puts its whole charge at the H, which by a model of two point charges lowers its level by about 0.02 eV.", "lab_check": "Nothing that this method gives for defects in this film has been checked against measurements. Against six measured amorphous oxides with Sn or Mg, HSE06's gaps were on average 31% too narrow, and HISS's and DD-PBE0's 12 and 15% off (root mean squares). What follows is of the same method in oxides of In, Ga and Zn alone. We found no measured thermodynamic level or formation energy of this defect in an amorphous film, so those and their trends with composition are unchecked. r²SCAN and HSE06 make H a shallow donor in crystalline ZnO, In₂O₃ and β-Ga₂O₃, as H or muonium is observed to be, while DD-PBE0 and HISS put its (+1/−1) level 0.3 eV under β-Ga₂O₃'s conduction edge. In dense amorphous InGaZnO₄ each method makes the lowest H⁺ stabler than the lowest H⁻ up to the conduction edge, in all eight cells, and in HSE06 no neutral atom was stable at any of 58 sites, as measured carriers and muons imply. A hydroxyl beside two trapped electrons, which was searched after that check, is stabler than the cell's lowest H⁺ at the edge in one of them in DD-PBE0 and HISS, and in none in r²SCAN or HSE06. With no bar set, H⁻'s filled level there (at the 50 or so sites where it stood out from the valence band) was on average 27% shallower in HSE06 than a measured state that grows with H but may be OH's, and 3 to 6% deeper in HISS and DD-PBE0. Five of hydrogen's harmonic wavenumbers in crystalline ZnO and In₂O₃ were 5.3% from measured ones in r²SCAN (root mean square, with the stretches' anharmonicity taken out), which just misses our bar of 5%. HSE06's gap of amorphous InGaZnO₄ is 21% under measured ones, and DD-PBE0's and HISS's are 8 to 9% over.", "cell": {"atoms": "In50 Ti10 O95", "side_Å": 12.61, "film's_density_g/cm³": 6.37}, "site": "cell 5, site 75, an O that was chosen at random, apart from its cell's others", "cell's_gap_eV": {"r²SCAN": 1.74, "HSE06": 2.69, "DD-PBE0": 3.3, "HISS": 3.6, "HSE06, relaxed": 2.76}, "calculated_static_permittivity_in_the_correction": 18.1, "charges": [{"charge": "+1", "starting_structures": "62, of which 10 went to another place or bonding", "hydrogen_is": "a hydroxyl", "hydrogen": [{"nearest_O_Å": 0.981, "next_O_Å": 2.03, "between_those_O_Å": 2.99, "nearest_O's_metals": "In at 2.16 Å (5 O), In at 2.31 Å (6 O), In at 2.60 Å (5 O)", "Bader_charge_e": 0.59}], "from_the_chosen_site_Å": 1.2, "film's_change": {"furthest_move": "In by 0.31 Å", "bonds_made": "1 In–O"}, "atoms_within_3.5_Å_xyz": "H 0.00 0.00 0.00; O -0.21 -0.10 -0.95; O 0.55 -0.25 1.94; O 0.94 2.20 0.36; In 1.71 -0.88 -1.58; In -1.68 -0.80 1.97; In -0.52 2.47 -0.99; In -1.84 -1.69 -1.33; O -2.85 -0.81 0.18; O 1.70 -2.45 -0.12; In 2.52 -1.18 1.35; O -2.33 1.32 1.64; O 3.16 0.05 -0.21; In 0.54 1.99 2.48", "H's_wavenumbers_cm⁻¹": [3447, 1056, 813], "formation_energy_eV": {"r²SCAN": -0.56, "HSE06": -0.46, "DD-PBE0": -0.17, "HISS": -0.16, "HSE06, relaxed": -0.43}, "of_which_the_images'_correction_in_r²SCAN_eV": 0.08, "to_add_for_a_free_energy_eV": {"for its H, against 0.05 bar of H₂": {"100 °C": 0.45}}}, {"charge": "0", "searched_without": "any start from the hydroxyl beside trapped electrons, which with one electron may be a form too, and the lowest", "starting_structures": "2, of which 1 trapped their charge elsewhere in the film and 1 gave electrons to the conduction band", "no_form": "r²SCAN found none here, and the hybrids weren't tried."}, {"charge": "−1", "searched_as": "H⁻ on metal", "starting_structures": "45, of which 3 went to another place or bonding and 7 gave electrons to the conduction band", "hydrogen_is": "H on metal", "hydrogen": [{"nearest_O_Å": 2.667, "its_metals": "In at 1.80 Å (5 O), In at 2.08 Å (5 O)", "Bader_charge_e": -0.41}], "from_the_chosen_site_Å": 2.98, "film's_change": {"furthest_move": "O by 1.73 Å", "move_over_0.5_Å": "2 O", "bonds_broken": "1 In–O", "bonds_made": "1 In–O"}, "atoms_within_3.5_Å_xyz": "H 0.00 0.00 0.00; In 1.66 0.05 0.69; In -2.05 0.01 -0.34; O 0.62 2.43 -0.91; O -2.10 0.46 1.64; O 0.76 -1.43 -2.21; O 1.72 -2.24 0.32; O -1.78 -2.19 -0.61; O 1.06 -0.14 2.84; O -1.85 0.15 -2.48; In 0.09 -3.02 -0.99; O 2.99 0.19 -1.10; In -1.00 -0.22 3.19; O -2.49 2.36 -0.14; O 2.42 2.03 1.44", "H's_wavenumbers_cm⁻¹": [1542, 659, 615], "highest_filled_Kohn–Sham_level_with_over_8%_on_H,_where_near_or_over_the_valence_edge_eV": {"HSE06": -2.23, "DD-PBE0": -2.84, "HISS": -3.08, "HSE06, relaxed": -2.28}, "formation_energy_eV": {"r²SCAN": 1.2, "HSE06": 1.12, "DD-PBE0": 0.83, "HISS": 0.76, "HSE06, relaxed": 1.07}, "of_which_the_images'_correction_in_r²SCAN_eV": 0.07, "to_add_for_a_free_energy_eV": {"for its H, against 0.05 bar of H₂": {"100 °C": 0.29}}}, {"charge": "−1", "searched_as": "a hydroxyl beside two trapped electrons", "starting_structures": "95, of which 45 gave electrons to the conduction band, 14 went to another place or bonding and 6 trapped their charge elsewhere in the film", "hydrogen_is": "a hydroxyl", "hydrogen": [{"nearest_O_Å": 0.99, "next_O_Å": 1.55, "between_those_O_Å": 2.47, "nearest_O's_metals": "In at 2.19 Å (6 O), In at 2.21 Å (6 O), In at 2.58 Å (5 O)", "Bader_charge_e": 0.59}], "trapped_electrons": {"of_the_highest_filled_level": "In with 4 O has 21% (and gains 0.64 e), In with 5 O has 17% (and gains 0.46 e)", "closest_of_those_metals": "In–In at 2.73 Å, against 3.05 in the perfect film"}, "from_the_chosen_site_Å": 3.01, "film's_change": {"furthest_move": "O by 3.67 Å", "move_over_0.5_Å": "4 O and 1 In", "bonds_broken": "3 In–O and 1 Ti–O", "bonds_made": "3 In–O and 2 Ti–O"}, "atoms_within_3.5_Å_xyz": "H 0.00 0.00 0.00; O -0.10 -0.79 -0.59; O -0.17 1.51 0.30; In -2.16 0.77 -0.45; In 1.90 -0.26 -1.36; O 2.40 -0.53 0.85; In -0.97 -2.46 0.52; In -1.84 0.20 2.20; In 1.57 0.82 2.33; Ti 0.90 2.82 -0.21; O 1.77 1.84 -1.56; O -0.91 -1.72 2.52; O -0.31 1.49 3.05; O -1.97 1.57 -2.40; O -2.89 -0.95 -1.70; O 0.94 -3.28 0.73", "H's_wavenumbers_cm⁻¹": [3142, 1292, 829], "trapped_electrons'_Kohn–Sham_level_eV": {"r²SCAN": -0.95, "HSE06": -1.54, "DD-PBE0": -2.14, "HISS": -2.11, "HSE06, relaxed": -1.6}, "formation_energy_eV": {"r²SCAN": 0.44, "HSE06": 0.3, "DD-PBE0": 0.0, "HISS": 0.06, "HSE06, relaxed": 0.27}, "of_which_the_images'_correction_in_r²SCAN_eV": 0.06, "to_add_for_a_free_energy_eV": {"for its H, against 0.05 bar of H₂": {"100 °C": 0.44}}, "relaxed_at_+1,_in_r²SCAN_at_the_lower_cutoff": {"over_the_form_given_at_+1_eV": 1.71, "film's_furthest_atom_from_its_first_place_Å": 2.53}}], "level_(+1/−1)_from_the_conduction_edge_eV": {"r²SCAN": 0.5, "HSE06": 0.38, "DD-PBE0": 0.09, "HISS": 0.11, "HSE06, relaxed": 0.35}, "that_level_with_each_form_at_−1_eV": {"searched as H⁻ on metal": {"r²SCAN": 0.88, "HSE06": 0.79, "DD-PBE0": 0.5, "HISS": 0.46, "HSE06, relaxed": 0.75}, "searched as a hydroxyl beside two trapped electrons": {"r²SCAN": 0.5, "HSE06": 0.38, "DD-PBE0": 0.09, "HISS": 0.11, "HSE06, relaxed": 0.35}}, "stable_charge_at_the_conduction_edge,_before_any_hop": {"r²SCAN": "+1", "HSE06": "+1", "DD-PBE0": "+1", "HISS": "+1", "HSE06, relaxed": "+1"}, "those_methods_agree_on_it": true, "notes": ["In the second form at −1, the film doesn't go back once the defect is undone, but in r²SCAN stays 0.34 eV over where it began."], "note_on_the_runs": "A run of rough relaxations has up to four, with the time of all and the steps of the longest.", "run_times": ["rough r²SCAN relaxations of a search, in our DFT code, 60 runs (155 to 156 atoms): 64 to 2,805 s each on 4 vCPUs (AMD EPYC, Intel Xeon).", "relaxations with a learned potential, and not DFT, 2 runs (156 atoms): 7 to 8 s each on one shared H100.", "r²SCAN relaxation and single point, in our DFT code, 5 runs (155 to 156 atoms): 326 to 435 s each on 8 vCPUs (Intel Xeon).", "single points in HSE06, DD-PBE0, HISS, with the search for lower states, in our DFT code, 3 runs (156 atoms): 53 to 54 s each on one H100.", "HSE06 relaxation and single point, in our DFT code, 3 runs (156 atoms): 23 to 30 s each on one H100.", "r²SCAN force constants by finite differences, in our DFT code, 3 runs (156 atoms): 374 to 892 s each on 8 vCPUs (Intel Xeon).", "the molecule H₂ in each method, in our DFT code (2 atoms): 312 s on 8 vCPUs (Intel Xeon).", "single points in HSE06, DD-PBE0, HISS, with the search for lower states, in our DFT code (155 atoms): 1,399 s on 16 vCPUs (Intel Xeon).", "HSE06 relaxation and single point, in our DFT code (155 atoms): 822 s on 16 vCPUs (Intel Xeon).", "single points in r²SCAN, HSE06, DD-PBE0, HISS, with the search for lower states, in our DFT code (155 atoms): 158 s on one H100.", "single points in HSE06, with the search for lower states, in our DFT code (155 atoms): 47 s on one H100."]}